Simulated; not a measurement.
{"formula": "CuInSe2", "space_group": "I-42d", "property": "the elastic constants, and the bulk, shear and Young's moduli, in a hybrid", "method": {"name": "small strains in a hybrid, starting from the crystal as relaxed in B3LYP", "program": "dft", "run_in": "B3LYP", "as_run": ["The DFT code strained the relaxed crystal in B3LYP. Its stresses aren't corrected for its coarse k-mesh, since r²SCAN may not hold this insulator's state."], "in_general": "The crystal is strained slightly along each independent direction, in the hybrid that relaxed it and its own magnetic order. Each cell's atoms are relaxed on a coarse k-mesh, and r²SCAN's change of stress on a fine one corrects for that, except in a magnetic or correlated insulator, or where a strain nearly closes r²SCAN's gap. The moduli are Hill's means at 0 K. The DFT code relaxes the crystal and each strained cell's atoms, and gives the stresses. Our own scripts combine them and fit the constants."}, "caution": "Some of these results are doubtful; see the notes after them.", "values": {"bulk_modulus_in_GPa": 49, "shear_modulus_in_GPa": 23, "Young's_modulus_in_GPa": 61}, "structure": {"cell": {"a": 5.932, "c": 11.913}, "sites": [["Cu", "4a", 0, 0, 0], ["In", "4b", 0, 0, 0.5], ["Se", "8d", 0.2294, 0.25, 0.125]], "relaxed_in": "B3LYP", "starting_structure": "a measured one from the Crystallography Open Database"}, "notes_on_the_results": {"notes": ["The DFT code strained the relaxed crystal in B3LYP. Its stresses aren't corrected for its coarse k-mesh, since r²SCAN may not hold this insulator's state.", "Elastic constants in GPa (atoms relaxed under strains of about 1%, x along a and y in the plane of a and b): C₁₁ = 67.7, C₁₂ = 39.2, C₁₃ = 40.1, C₃₃ = 70.0, C₄₄ = 32.6, C₆₆ = 31.9.", "A polycrystal, by Hill's mean: bulk modulus 49.3 GPa, shear modulus 23.4 GPa, Young's modulus 60.5 GPa, Poisson's ratio 0.30."]}, "run_times": {"this_calculation": ["B3LYP relaxation in a fixed cell for the elastic constants, 5 runs (8 atoms, 75 k-points): from 47 s (1 step) to 11 min (5 steps) on 16 vCPUs, summing to 27 min."]}}